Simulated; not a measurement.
{"formula": "RbHSeO4", "space_group": "P2_12_12_1", "property": "Bader charges", "method": {"name": "r²SCAN, with Bader's analysis of the density", "program": "our DFT code", "known_error": "In our tests on over 100 crystals, our DFT code's and VASP's mean charges of an element differed by 0.01 e in the median, and by about 0.3 e at most, in perchlorates, where our DFT code's match a calculation with all the electrons."}, "notes": ["Sites are numbered by element in the order of the structure's list, and are given only where an element's atoms differ by 0.05 e or more.", "A Bader charge is not an oxidation state: in a salt it's usually smaller, and in an alloy it also counts how the atoms share the space.", "Our own script averages the atoms' charges, and gives any maximum of the density on a bond between two like atoms of a non-metal or metalloid to those atoms.", "The remaining notes are on the crystal's structure and ground state.", "The gap in r²SCAN is typically 20 to 30% too narrow, by our tests."], "values": {"mean_charges_e": {"Rb": 0.91, "H": 0.66, "Se": 2.93, "O": -1.12}, "charges_of_unlike_sites_e": {"O1": -1.13, "O2": -1.15, "O3": -1.1, "O4": -1.12}, "mean_basin_volumes_Å3": {"Rb": 26.6, "H": 1.3, "Se": 8.8, "O": 18.1}}, "structure": {"cell": {"a": 4.596, "b": 7.524, "c": 12.95}, "sites": [["Rb", "4a", 0.1817, 0.0493, 0.3777], ["H", "4a", 0.2176, 0.828, 0.6133], ["Se", "4a", 0.2307, 0.4613, 0.8746], ["O", "4a", 0.0166, 0.6727, 0.3299], ["O", "4a", 0.0292, 0.8202, 0.5722], ["O", "4a", 0.078, 0.5751, 0.7832], ["O", "4a", 0.1575, 0.4188, 0.4709]], "relaxed_in": "r²SCAN", "starting_structure": "a calculated one from the Materials Project"}, "ground_state": {"method": "r²SCAN", "program": "our DFT code", "energy_above_hull_meV_per_atom": 0, "magnetic_order": "none"}, "notes_on_the_results": {"notes": ["The basins leave out 2% of the cell, where the density is under 0.001 electrons per bohr³."]}, "run_times": {"this_property": ["Our DFT code, r²SCAN single point with Bader charges (28 atoms, 120 k-points): 20 s on 16 vCPUs (AMD EPYC)."]}}